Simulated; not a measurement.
{"formula": "SiAs2", "space_group": "C2/m", "property": "effective masses", "method": {"name": "r²SCAN+rVV10 without spin–orbit coupling or phonons, as the bare bands' conductivity masses, averaged over each edge's carriers at 300 K", "program": "The DFT code and BoltzTraP2 26.3.1", "known_error": "In our tests against HSE06 with spin–orbit coupling, r²SCAN's mean masses were 8% off for the electrons of 12 semiconductors and 13% off for the holes of nine, which were mostly too light."}, "notes": ["The layers lie in the bc plane.", "A carrier's mass is the harmonic mean over directions.", "The distance to the next band is the least at one k-point, among the states within 0.1 eV of the edge.", "Coordinates of k are in the reciprocal axes of the conventional cell."], "caution": "The crystal's structure or ground state is in some doubt; see the notes after the results.", "structure": {"cell": {"a": 12.153, "b": 3.645, "c": 6.917, "beta": 111.79}, "sites": [["Si", "4i", 0.1951, 0, 0.1123], ["As", "4i", 0.1743, 0, 0.4405], ["As", "4i", 0.3943, 0, 0.1137]], "relaxed_in": "r²SCAN+rVV10", "starting_structure": "a calculated one from the Alexandria database"}, "values": {"electron_mass_mₑ": 0.33, "electron_masses_by_direction_mₑ": {"along b": 0.16, "along [10−1]": 0.41, "at 24° from the normal to the ab plane": 3.2}, "electron_mass_within_layers_mₑ": 0.26, "electron_density_of_states_mass_mₑ": 0.67, "effective_density_of_conduction_states_at_300_K_per_cm3": 1.4e+19, "conduction_bottom_at": "zone-boundary point k = (1, 0, 0)", "distance_to_the_next_conduction_band_eV": 0.78, "hole_mass_mₑ": 0.45, "hole_masses_by_direction_mₑ": {"at 15° from the normal to the bc plane": 0.2, "along b": 1.0, "at 15° from c": 1.5}, "hole_mass_within_layers_mₑ": 1.0, "hole_density_of_states_mass_mₑ": 0.76, "effective_density_of_valence_states_at_300_K_per_cm3": 1.7e+19, "valence_top_at": "zone-boundary point k = (0, 0, 0.5)", "distance_to_the_next_valence_band_eV": 0.72}, "ground_state": {"method": "r²SCAN+rVV10", "program": "dft", "energy_above_hull_meV_per_atom": 87, "magnetic_order": "none"}, "notes_on_the_results": {"notes": ["The remaining notes are on the crystal's structure and ground state.", "The crystal lies 87 meV per atom above another structure of this formula, one from the Materials Project in space group Pbam.", "At its size, the gap in r²SCAN+rVV10 is typically 20 to 40% too narrow, by our tests, and can be under half the real one."]}, "run_times": {"this_property": ["r²SCAN+rVV10 single point with band energies, 5 runs (6 atoms, 200 k-points): from 4 s (bands at 121 k-points) to 8 s (bands at 296 k-points) on 16 vCPUs (AMD EPYC), summing to 33 s.", "BoltzTraP2, band interpolation and Boltzmann transport (6 atoms, 2 bands, 637 irreducible k-points): 11 s on 4 vCPUs (AMD EPYC).", "Together these used 9.5 vCPU-minutes."]}}